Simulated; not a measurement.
{"formula": "ErCo6Ge6", "space_group": "P6/mmm", "property": "plasma frequency and Fermi velocity", "method": {"name": "r²SCAN", "program": "Our DFT code and BoltzTraP2 26.3.1", "known_error": "In our tests on 28 metals, its plasma frequencies missed the measured ones by 13% in the median and were mostly too high, most of all in the magnets Fe and FeSn, at 1.7 and 2.6 times the measured."}, "notes": ["BoltzTraP2 interpolated the bands from 228 irreducible k-points. The sums over the Fermi surface are at 300 K, without spin–orbit coupling, averaged over magnetic domains. The plasma frequency is Drude's, unscreened. All electrons are taken to have one mean free path λ, which isn't calculated. Correlations that make electrons heavier are left out.", "These are the figures of the magnetic order that is given, and can change much with that order.", "The remaining notes are on the crystal's structure and ground state.", "Er is calculated as trivalent, with its 4f electrons held in the core, so their moment and levels are left out. Its PAW file is pslibrary's, regenerated with an added f projector that was set by agreement with VASP.", "r²SCAN puts the magnetic metals Cr, Fe and Co too low in energy beside many of their compounds, so one that has been made can seem unstable, most of all where that element is among its competing phases.", "r²SCAN can give a metal moments that are too large, or that the real one lacks, and can choose the wrong order."], "structure": {"cell": {"a": 5.055, "c": 7.765}, "sites": [["Er", "1a", 0, 0, 0], ["Co", "6i", 0.5, 0, 0.2507], ["Ge", "2c", "1/3", "2/3", 0], ["Ge", "2d", "1/3", "2/3", 0.5], ["Ge", "2e", 0, 0, 0.3447]], "relaxed_in": "r²SCAN", "starting_structure": "a calculated one from the Materials Project"}, "values": {"plasma_frequency_eV": 2.23, "rms_fermi_velocity_1e5_m_per_s": 3.38, "resistivity_times_mean_free_path_1e-16_ohm_m2": 35.8, "lowest_plasma_frequency_eV": 1.72, "highest_plasma_frequency_eV": 2.99, "resistivity_times_mean_free_path_along_best_axis_1e-16_ohm_m2": 20.8, "resistivity_times_mean_free_path_along_worst_axis_1e-16_ohm_m2": 55.8}, "ground_state": {"method": "r²SCAN", "program": "our DFT code", "energy_above_hull_meV_per_atom": 67, "magnetic_order_without_4f_moments": "antiferromagnetic"}, "notes_on_the_results": {"notes": ["The plasma frequency is 1.72 eV in the ab plane and 2.99 along c, with a root mean square of 2.23. On their own k-mesh, these sums have 0.22 states per eV and atom at the Fermi level.", "The resistivity times λ is 55.8 × 10⁻¹⁶ Ω m² in the ab plane and 20.8 along c, with a harmonic mean of 35.8."]}, "run_times": {"this_property": ["Our DFT code, r²SCAN single point with band energies, 3 runs (13 atoms, 600 k-points, spin-polarised): from 61 s (bands at 93 k-points) to 1.9 min (bands at 320 k-points) on 16 vCPUs (AMD EPYC), summing to 4.4 min.", "BoltzTraP2, band interpolation and Boltzmann transport, 2 runs (13 atoms): 5 s (12 bands, 93 irreducible k-points) and 6 s (14 bands, 228 irreducible k-points) on 4 vCPUs (AMD EPYC).", "Together these used 71 vCPU-minutes."]}}